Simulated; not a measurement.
{"material": "amorphous SiO₂/largely crystalline HfO₂ with an oxide layer of 75% Ag and 25% Sr", "family": "dipole layers between amorphous silica and largely crystalline hafnia", "design": {"dopant": "Ag", "codopant": "Sr", "share": 25}, "added_cations_1e14_per_cm2": {"Ag": 5.44, "Sr": 1.81}, "method": "Learned potentials made this structure. NEP89 quenched the two films, and PET-MAD relaxed them, and then, with every mass set to 25 u, melted the middle of the stack at 5000 K, held it at 3200 K for 4.5 ps, cooled it to 1400 K in 9 ps and then to 100 K, and relaxed it. r²SCAN at 500 eV (PAW, Γ point, dipole correction) then relaxed it for up to 12 steps, towards 0.12 eV/Å. Atoms tagged 0 stayed where the potentials put them, and those tagged 2 moved as one body. The undoped stacks' and crystalline oxides' values were calculated beforehand in the DFT code, with the same PAW files. A threshold shift is the vacuum step of a blank, which is the same stack with a layer of HfO₂, less this stack's.", "check_against_measurements": "This method missed its check: for six elements, differences between mean shifts were 0.32 V off, where 0.25 was allowed and predicting no change gives 0.44. That supports a large change's direction, and not its size. The other quantities are unchecked. No measured shift was compared for Ag. Measured with Sr alone, in other stacks: the most negative of five caps of unknown dose (Kirsch et al., Applied Physics Letters, 2008), whose shifts were 0.25 to 0.6 V in size (Sivasubramani et al., VLSI Symposium 2007).", "limits": "There is no silicon channel, gate metal or fixed charge, and the layer was put at the interface by hand. The potentials have no explicit long-range electrostatics. PET-MAD's energies favour large dipoles more than r²SCAN's do, so it probably exaggerates differences between layers. The slab's free faces can set its gap. The melt's height is fixed by an assumed volume for each oxide, which the added thickness mostly repeats.", "note": "This is one small glass. Its step scatters from glass to glass by 0.6 to 1.2 V, depending on the layer, so only the mean of many is a prediction. A state's shares are as the DFT code divides it among the atoms, and another division would give other shares.", "zero_of_the_shifts": "The blank only adds HfO₂ to HfO₂, which should shift nothing, yet its vacuum step lies 0.26 ± 0.05 V from that of the stack with no layer, for an unknown cause. So the zero of these shifts is unsure by about that much, and those from the blank were mostly more negative than the measured ones.", "threshold_shift_of_all_cells_V": {"mean": -1.051, "standard_error": 0.075, "cells": 123, "mean_from_the_stack_with_no_layer": -0.787}, "r2SCAN": {"vacuum_step_hafnia_less_silica_eV": -0.132, "slab_gap_eV": 2.35, "highest_filled_state_shares": {"Si": 0.0, "O": 0.64, "Hf": 0.03, "Ag": 0.33, "Sr": 0.0}, "lowest_empty_state_shares": {"Si": 0.05, "O": 0.42, "Hf": 0.03, "Ag": 0.5, "Sr": 0.0}, "threshold_shift_V": -0.72, "largest_force_left_eV_per_angstrom": 0.077, "dopants": {"Ag": {"effective_coordination_number": 2.9, "oxygen_bond_angstrom": 2.325, "share_of_its_oxygens_on_Si": 0.59, "share_of_its_oxygens_on_Hf": 0.59}, "Sr": {"effective_coordination_number": 5.08, "oxygen_bond_angstrom": 2.545, "share_of_its_oxygens_on_Si": 0.45, "share_of_its_oxygens_on_Hf": 0.73}}, "Si_O_Si_bridges": 41, "oxygens_on_one_Si": 14, "O_O_bonds": 0}, "structure_from_the_learned_potentials": {"cell_angstrom": [10.5, 10.5, 29.0], "elements": "Si O Si O O O O O O Si O O O O Si Si O Si O Si O O O O Si O Si Si O O Si O O Si Si Si O O O Si O Si O O O Si Si Si Si O O O O O O O O O O O Si Si O O Si O O Si O O O O O O O Hf Hf O O Hf O O O Hf O O Hf O Hf O O Hf O Hf O O Hf Hf O O Hf O O Hf O O O O Hf Hf Hf O O O O O Hf O Hf O O O O O O O O Hf Hf O O O Hf Hf Hf O O O O O O Hf Hf O O O Ag O Sr Sr Ag O O Ag Ag Ag Ag", "tags": "0001010000110101000111100111100111110110010100100001100100011101111000111121211111212121212121111122121121212222111221222221121112212212122212221111111111111", "positions_angstrom": [[9.522, 5.212, 6.607], [1.116, 10.161, 7.817], [8.882, 2.516, 6.6], [0.085, 8.521, 12.734], [2.77, 6.05, 5.774], [9.775, 3.172, 12.841], [8.828, 3.955, 5.823], [6.67, 3.954, 9.173], [2.35, 8.626, 5.892], [1.227, 9.735, 6.227], [2.264, 6.793, 12.224], [8.042, 5.304, 12.611], [7.623, 1.512, 6.333], [4.369, 8.374, 10.183], [9.323, 7.994, 6.546], [3.419, 4.546, 9.338], [2.025, 3.406, 5.512], [4.542, 7.228, 9.057], [2.175, 1.933, 7.562], [3.586, 9.743, 10.604], [7.342, 10.356, 10.97], [0.947, 1.715, 9.864], [2.156, 4.185, 12.884], [5.944, 7.46, 8.238], [6.15, 8.318, 6.858], [4.679, 0.108, 11.441], [1.308, 8.157, 11.843], [10.024, 8.26, 9.576], [3.017, 0.167, 9.419], [8.635, 5.38, 7.974], [1.447, 2.0, 6.105], [8.405, 8.15, 10.051], [6.202, 2.177, 11.082], [6.231, 0.55, 14.902], [9.224, 4.485, 11.967], [1.676, 5.304, 11.805], [1.71, 0.561, 5.384], [4.212, 3.169, 9.715], [4.891, 3.683, 15.503], [3.375, 7.465, 6.342], [9.518, 6.581, 5.764], [6.153, 0.688, 11.734], [7.717, 8.217, 6.439], [4.455, 5.756, 9.669], [3.365, 7.484, 7.968], [2.111, 4.739, 6.488], [0.099, 7.968, 16.116], [8.258, 4.146, 8.949], [6.875, 0.624, 7.499], [3.033, 4.495, 7.783], [9.944, 7.774, 8.052], [6.519, 0.56, 13.268], [0.072, 5.453, 11.92], [5.924, 9.937, 6.951], [8.842, 2.826, 8.198], [9.939, 9.902, 9.942], [4.935, 7.755, 5.887], [0.576, 4.932, 6.986], [10.242, 9.147, 5.858], [0.04, 9.544, 16.446], [8.298, 9.806, 9.823], [5.767, 2.691, 9.599], [5.98, 1.523, 8.491], [0.798, 7.664, 10.321], [2.788, 7.601, 16.936], [8.959, 4.126, 10.398], [6.86, 9.669, 15.495], [1.67, 0.915, 8.715], [10.326, 1.927, 6.228], [8.086, 10.448, 8.344], [2.167, 4.782, 10.34], [2.413, 9.345, 11.651], [2.85, 0.841, 17.719], [9.619, 4.313, 18.268], [1.349, 4.73, 23.611], [3.617, 2.153, 16.254], [8.354, 6.175, 22.081], [8.154, 4.154, 15.59], [6.124, 7.165, 14.326], [10.275, 7.308, 19.488], [1.432, 6.28, 19.962], [1.395, 0.92, 19.94], [6.597, 2.339, 21.605], [10.193, 2.776, 19.356], [1.343, 2.286, 23.548], [6.379, 8.286, 18.376], [3.098, 3.582, 23.187], [10.206, 9.227, 19.22], [6.599, 3.589, 23.192], [1.563, 3.567, 19.714], [4.852, 9.981, 23.608], [3.067, 2.081, 19.388], [10.096, 7.582, 21.59], [0.82, 3.467, 14.228], [8.232, 1.694, 19.741], [7.143, 1.766, 15.457], [1.007, 10.325, 18.115], [6.181, 7.923, 16.161], [6.602, 10.309, 21.794], [8.355, 9.987, 23.606], [6.216, 2.542, 19.5], [3.102, 5.053, 21.796], [4.491, 3.597, 19.872], [6.675, 6.342, 18.981], [10.099, 10.308, 21.784], [5.64, 2.011, 17.654], [3.097, 2.332, 21.6], [10.483, 1.565, 17.821], [4.852, 0.924, 22.086], [10.102, 8.836, 23.174], [1.35, 0.92, 22.073], [10.091, 2.336, 21.594], [2.293, 8.65, 18.104], [0.383, 4.769, 15.515], [10.332, 7.043, 17.504], [8.35, 2.294, 23.557], [4.852, 6.172, 22.084], [7.214, 6.298, 16.986], [3.104, 8.834, 23.178], [6.612, 7.587, 21.599], [3.106, 7.58, 21.595], [3.104, 10.305, 21.787], [4.846, 4.733, 23.616], [4.678, 0.783, 15.187], [4.8, 6.27, 19.841], [1.352, 7.539, 23.543], [4.806, 0.956, 19.984], [3.055, 5.034, 19.211], [9.3, 5.371, 16.572], [8.362, 7.543, 23.556], [6.601, 5.06, 21.802], [1.991, 2.209, 15.082], [8.35, 0.928, 22.079], [1.351, 6.167, 22.077], [6.531, 3.464, 16.51], [4.845, 2.29, 23.561], [6.736, 4.261, 18.49], [4.857, 7.54, 23.554], [8.351, 4.737, 23.612], [10.101, 5.054, 21.792], [3.006, 6.155, 17.599], [6.607, 8.837, 23.184], [10.098, 3.583, 23.183], [1.353, 9.981, 23.598], [9.428, 7.244, 15.267], [8.448, 6.45, 19.901], [10.104, 1.343, 11.565], [4.241, 8.079, 16.4], [4.273, 8.904, 19.574], [8.361, 7.643, 13.142], [8.916, 1.232, 16.47], [3.15, 3.44, 17.786], [1.665, 7.609, 15.74], [2.418, 2.205, 11.504], [4.226, 6.982, 13.384], [7.816, 10.05, 18.889], [6.253, 4.822, 13.924]]}, "structure_after_r2SCAN": {"cell_angstrom": [10.5, 10.5, 29.0], "elements": "Si O Si O O O O O O Si O O O O Si Si O Si O Si O O O O Si O Si Si O O Si O O Si Si Si O O O Si O Si O O O Si Si Si Si O O O O O O O O O O O Si Si O O Si O O Si O O O O O O O Hf Hf O O Hf O O O Hf O O Hf O Hf O O Hf O Hf O O Hf Hf O O Hf O O Hf O O O O Hf Hf Hf O O O O O Hf O Hf O O O O O O O O Hf Hf O O O Hf Hf Hf O O O O O O Hf Hf O O O Ag O Sr Sr Ag O O Ag Ag Ag Ag", "tags": "0001010000110101000111100111100111110110010100100001100100011101111000111121211111212121212121111122121121212222111221222221121112212212122212221111111111111", "positions_angstrom": [[9.522, 5.212, 6.607], [1.116, 10.161, 7.817], [8.882, 2.516, 6.6], [0.047, 8.786, 12.602], [2.77, 6.05, 5.774], [9.818, 3.066, 12.72], [8.828, 3.955, 5.823], [6.67, 3.954, 9.173], [2.35, 8.626, 5.892], [1.227, 9.735, 6.227], [2.169, 6.859, 12.247], [8.002, 5.205, 12.502], [7.623, 1.512, 6.333], [4.38, 8.383, 10.169], [9.323, 7.994, 6.546], [3.411, 4.561, 9.343], [2.025, 3.406, 5.512], [4.542, 7.228, 9.057], [2.175, 1.933, 7.562], [3.603, 9.766, 10.55], [7.314, 10.354, 10.925], [0.95, 1.623, 9.933], [2.191, 4.247, 12.852], [5.944, 7.46, 8.238], [6.15, 8.318, 6.858], [4.672, 0.133, 11.394], [1.284, 8.226, 11.804], [10.006, 8.256, 9.569], [3.055, 0.159, 9.34], [8.635, 5.38, 7.974], [1.447, 2.0, 6.105], [8.395, 8.148, 10.053], [6.2, 2.188, 11.074], [6.134, 0.654, 14.828], [9.227, 4.392, 11.925], [1.65, 5.35, 11.798], [1.71, 0.561, 5.384], [4.202, 3.182, 9.713], [4.712, 3.829, 15.287], [3.375, 7.465, 6.342], [9.518, 6.581, 5.764], [6.148, 0.692, 11.706], [7.717, 8.217, 6.439], [4.462, 5.759, 9.67], [3.365, 7.484, 7.968], [2.111, 4.739, 6.488], [-0.041, 8.051, 15.886], [8.258, 4.146, 8.949], [6.875, 0.624, 7.499], [3.033, 4.495, 7.783], [9.944, 7.774, 8.052], [6.526, 0.512, 13.223], [0.044, 5.429, 11.953], [5.924, 9.937, 6.951], [8.842, 2.826, 8.198], [9.938, 9.888, 9.904], [4.935, 7.755, 5.887], [0.576, 4.932, 6.986], [10.242, 9.147, 5.858], [-0.091, 9.632, 16.193], [8.3, 9.812, 9.816], [5.758, 2.698, 9.595], [5.98, 1.523, 8.491], [0.764, 7.64, 10.322], [2.648, 7.69, 16.674], [9.025, 4.121, 10.343], [6.745, 9.837, 15.554], [1.67, 0.915, 8.715], [10.326, 1.927, 6.228], [8.086, 10.448, 8.344], [2.149, 4.852, 10.32], [2.408, 9.376, 11.572], [2.719, 0.934, 17.539], [9.418, 4.394, 18.059], [1.138, 4.89, 23.382], [3.519, 2.228, 16.098], [8.143, 6.335, 21.852], [7.963, 4.327, 15.361], [6.128, 7.344, 14.104], [10.07, 7.444, 19.272], [1.229, 6.436, 19.724], [1.155, 1.084, 19.694], [6.386, 2.499, 21.376], [10.022, 2.857, 19.145], [1.131, 2.446, 23.32], [6.14, 8.382, 18.15], [2.886, 3.742, 22.959], [10.064, 9.356, 18.966], [6.388, 3.749, 22.963], [1.359, 3.715, 19.487], [4.641, 10.14, 23.379], [2.86, 2.22, 19.181], [9.885, 7.742, 21.361], [0.776, 3.494, 14.114], [8.041, 1.82, 19.506], [6.979, 1.957, 15.281], [0.855, 10.441, 17.846], [6.05, 8.031, 15.982], [6.391, 10.469, 21.566], [8.144, 10.147, 23.377], [6.017, 2.663, 19.278], [2.891, 5.213, 21.567], [4.29, 3.731, 19.645], [6.467, 6.459, 18.787], [9.887, 10.468, 21.555], [5.439, 2.172, 17.409], [2.886, 2.492, 21.371], [10.353, 1.695, 17.552], [4.641, 1.083, 21.857], [9.891, 8.996, 22.945], [1.138, 1.08, 21.844], [9.88, 2.496, 21.365], [2.165, 8.776, 17.804], [0.27, 4.785, 15.385], [10.142, 7.16, 17.281], [8.139, 2.454, 23.328], [4.641, 6.331, 21.856], [7.035, 6.402, 16.792], [2.892, 8.994, 22.949], [6.401, 7.747, 21.37], [2.894, 7.74, 21.366], [2.893, 10.465, 21.558], [4.635, 4.892, 23.387], [4.565, 0.871, 14.995], [4.591, 6.408, 19.628], [1.14, 7.699, 23.314], [4.613, 1.108, 19.755], [2.854, 5.162, 18.998], [9.178, 5.448, 16.363], [8.15, 7.703, 23.327], [6.39, 5.22, 21.573], [1.888, 2.17, 14.906], [8.139, 1.087, 21.85], [1.14, 6.326, 21.848], [6.347, 3.674, 16.315], [4.634, 2.449, 23.333], [6.523, 4.4, 18.308], [4.646, 7.7, 23.325], [8.14, 4.897, 23.384], [9.89, 5.213, 21.563], [2.853, 6.262, 17.369], [6.396, 8.997, 22.955], [9.886, 3.743, 22.955], [1.142, 10.14, 23.37], [9.327, 7.296, 15.013], [8.243, 6.597, 19.674], [10.53, 0.678, 11.995], [4.09, 8.116, 16.06], [4.069, 9.05, 19.371], [8.281, 7.584, 12.907], [8.761, 1.573, 16.265], [2.957, 3.547, 17.568], [1.512, 7.67, 15.493], [2.352, 2.256, 11.511], [4.165, 7.066, 13.344], [7.697, 10.165, 18.555], [6.095, 4.859, 13.653]]}, "run_times": ["melt and quench of 2 cells with the learned potential PET-MAD, 64 runs (157 atoms): 2,708 to 5,599 s each on 4 vCPUs (AMD EPYC, Intel Xeon).", "r²SCAN relaxation, 125 runs (157 atoms): 108 to 845 s each on 16 vCPUs (AMD EPYC, Intel Xeon).", "HSE06 single point, 4 runs (157 atoms): 424 to 968 s each on 16 vCPUs (AMD EPYC, Intel Xeon)."]}